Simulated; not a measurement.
{"material": "amorphous SiO₂/largely crystalline HfO₂ with an oxide layer of 75% Yb and 25% Ba", "family": "dipole layers between amorphous silica and largely crystalline hafnia", "design": {"dopant": "Ba", "codopant": "Yb", "share": 75}, "added_cations_1e14_per_cm2": {"Ba": 1.81, "Yb": 5.44}, "method": "Learned potentials made this structure. NEP89 quenched the two films, and PET-MAD relaxed them, and then, with every mass set to 25 u, melted the middle of the stack at 5000 K, held it at 3200 K for 4.5 ps, cooled it to 1400 K in 9 ps and then to 100 K, and relaxed it. r²SCAN in VASP at 420 eV (PAW, Γ point, dipole correction) then relaxed it for up to 12 steps, towards 0.12 eV/Å. Atoms tagged 0 stayed where the potentials put them, and those tagged 2 moved as one body. A threshold shift is the vacuum step of a blank, which is the same stack with a layer of HfO₂, less this stack's. The learned potential is poor for open 4f shells, so it melted Lu in place of Yb, and only the DFT relaxation tells the two apart. There Yb is trivalent, with its 4f electrons held in the core, so their levels are left out of the gap. Our DFT code has no PAW file of Eu, Gd or Yb with 4f in the core, so VASP calculated these cells. The undoped ones are our DFT code's.", "check_against_measurements": "This method missed its check: for six elements, differences between mean shifts were 0.32 V off, where 0.25 was allowed and predicting no change gives 0.44. That supports a large change's direction, and not its size. The other quantities are unchecked. No measured shift was compared for Ba. No measured shift was compared for Yb.", "limits": "There is no silicon channel, gate metal or fixed charge, and the layer was put at the interface by hand. The potentials have no explicit long-range electrostatics. PET-MAD's energies favour large dipoles more than r²SCAN's do, so it probably exaggerates differences between layers. The slab's free faces can set its gap. The melt's height is fixed by an assumed volume for each oxide, which the added thickness mostly repeats.", "note": "This is one small glass. Its step scatters from glass to glass by 0.6 to 1.2 V, depending on the layer, so only the mean of many is a prediction. A state's shares are of its weight inside VASP's PAW spheres, and another division would give other shares.", "zero_of_the_shifts": "The blank only adds HfO₂ to HfO₂, which should shift nothing, yet its vacuum step lies 0.26 ± 0.05 V from that of the stack with no layer, for an unknown cause. So the zero of these shifts is unsure by about that much, and those from the blank were mostly more negative than the measured ones.", "threshold_shift_of_all_cells_V": {"mean": -0.688, "standard_error": 0.084, "cells": 128, "mean_from_the_stack_with_no_layer": -0.423}, "r2SCAN": {"vacuum_step_hafnia_less_silica_eV": -1.115, "slab_gap_eV": 4.439, "highest_filled_state_shares": {"Si": 0.0, "O": 0.93, "Hf": 0.05, "Yb": 0.02, "Ba": 0.0}, "lowest_empty_state_shares": {"Si": 0.0, "O": 0.15, "Hf": 0.85, "Yb": 0.0, "Ba": 0.0}, "threshold_shift_V": -0.303, "largest_force_left_eV_per_angstrom": 0.213, "dopants": {"Ba": {"effective_coordination_number": 5.08, "oxygen_bond_angstrom": 2.649, "share_of_its_oxygens_on_Si": 0.18, "share_of_its_oxygens_on_Hf": 0.73}, "Yb": {"effective_coordination_number": 5.32, "oxygen_bond_angstrom": 2.201, "share_of_its_oxygens_on_Si": 0.43, "share_of_its_oxygens_on_Hf": 0.75}}, "Si_O_Si_bridges": 40, "oxygens_on_one_Si": 16, "O_O_bonds": 0}, "structure_from_the_learned_potentials": {"cell_angstrom": [10.5, 10.5, 29.0], "elements": "Si O O Si Si Si Si O O Si Si O Si O O O O O O Si O O Si O O O O Si O Si O Si O O O O O O Si O O O Si O Si O Si Si O Si O Si Si O O Si O O O O O O O Si O Si O O O O O O O O O Hf Hf Hf O O O Hf O Hf O Hf O Hf Hf Hf O O O Hf O O Hf Hf O O Hf Hf O O O Hf O O Hf O O Hf O O O O O Hf Hf O O Hf O O Hf O O Hf Hf O O O O O O O O O O O Hf O O O O Yb Ba O O Yb O Yb O O Yb O O Yb O O O Yb Ba", "tags": "0001100000110101011101100110010111110111010011111000110111100100101010101212122222122221221121121121212111221112112121221122122221112112112111221111111111111111111", "positions_angstrom": [[0.76, 0.581, 5.844], [4.452, 4.374, 8.009], [8.65, 3.185, 6.733], [3.944, 3.749, 16.314], [10.188, 4.665, 10.393], [4.683, 7.5, 6.543], [5.706, 1.906, 5.936], [0.191, 9.733, 6.55], [2.17, 0.05, 5.191], [8.631, 1.666, 6.144], [6.246, 6.957, 10.587], [4.728, 6.727, 10.092], [9.533, 9.768, 7.693], [9.574, 10.294, 14.987], [4.379, 6.017, 5.93], [4.702, 5.135, 16.771], [1.183, 1.844, 6.769], [1.834, 10.383, 10.494], [8.991, 4.478, 11.462], [6.792, 1.563, 12.544], [5.341, 3.475, 5.671], [5.613, 10.03, 9.21], [8.802, 3.74, 12.872], [3.704, 10.429, 7.446], [3.813, 7.754, 7.899], [4.332, 10.258, 11.539], [0.216, 6.178, 10.364], [9.352, 4.511, 7.336], [2.787, 3.875, 6.033], [2.318, 3.44, 11.656], [4.206, 8.718, 5.553], [1.011, 1.71, 18.874], [10.196, 9.852, 9.159], [2.792, 7.903, 17.753], [0.177, 8.531, 11.48], [4.25, 2.734, 17.587], [7.197, 1.58, 5.393], [6.377, 8.492, 11.181], [3.214, 4.348, 9.061], [6.449, 6.01, 11.883], [8.646, 0.603, 7.386], [3.489, 4.031, 10.637], [1.56, 3.396, 6.98], [2.054, 3.38, 8.525], [3.356, 7.109, 9.339], [9.906, 0.378, 11.648], [1.035, 7.16, 11.371], [3.135, 0.705, 10.903], [2.392, 7.673, 10.531], [7.62, 7.162, 7.692], [9.89, 1.242, 5.15], [4.726, 0.668, 8.476], [5.792, 9.944, 10.818], [2.661, 1.874, 11.915], [8.622, 8.436, 7.689], [0.256, 9.977, 10.68], [7.196, 6.823, 9.258], [3.856, 1.405, 9.616], [7.569, 4.446, 13.714], [9.582, 4.357, 8.932], [0.354, 4.46, 6.701], [1.137, 6.442, 12.813], [4.675, 0.869, 5.216], [4.265, 4.461, 6.385], [6.895, 0.543, 11.248], [3.661, 10.243, 5.821], [2.542, 5.794, 8.9], [8.454, 5.859, 7.108], [0.873, 3.69, 10.993], [5.608, 1.663, 7.553], [8.287, 2.214, 12.693], [6.298, 7.531, 6.805], [0.2, 2.183, 17.546], [6.619, 1.737, 23.847], [5.009, 8.804, 20.081], [5.181, 1.736, 22.322], [3.754, 10.405, 19.748], [10.436, 5.231, 22.317], [6.293, 10.485, 22.035], [9.064, 5.23, 23.786], [3.767, 6.991, 21.842], [10.431, 1.735, 22.319], [7.562, 5.864, 15.804], [5.179, 8.737, 22.327], [3.765, 10.489, 21.839], [7.766, 10.484, 23.42], [9.026, 3.476, 21.834], [4.096, 7.053, 16.265], [7.769, 6.984, 23.42], [7.77, 3.481, 23.418], [10.067, 5.127, 20.143], [7.447, 2.289, 16.582], [3.808, 8.741, 23.799], [1.412, 5.241, 14.513], [2.377, 4.079, 16.049], [9.019, 6.986, 21.835], [3.675, 6.987, 19.655], [8.845, 10.404, 19.685], [1.367, 8.736, 23.847], [6.28, 3.652, 18.921], [2.516, 6.986, 23.424], [8.293, 3.846, 19.848], [6.302, 3.484, 22.026], [7.804, 1.751, 19.665], [2.473, 8.689, 20.158], [3.902, 3.659, 19.575], [1.053, 3.483, 22.026], [6.625, 5.232, 23.847], [1.142, 8.756, 18.68], [4.705, 1.737, 20.133], [5.175, 7.036, 18.265], [2.518, 3.483, 23.421], [2.412, 6.764, 15.237], [1.999, 0.362, 18.726], [1.046, 6.985, 22.034], [7.571, 10.455, 17.879], [1.044, 10.487, 22.033], [8.948, 7.066, 19.679], [2.514, 10.487, 23.423], [9.06, 8.736, 23.79], [5.074, 6.282, 14.355], [6.332, 1.764, 18.217], [3.809, 1.736, 23.796], [3.774, 3.482, 21.838], [6.986, 6.448, 13.895], [6.294, 6.986, 22.036], [1.373, 5.233, 23.847], [10.43, 8.736, 22.319], [5.185, 5.233, 22.323], [0.111, 7.022, 18.357], [7.832, 7.427, 17.931], [10.226, 8.77, 20.24], [9.016, 10.486, 21.833], [7.501, 5.657, 19.922], [4.794, 5.31, 20.285], [6.62, 8.735, 23.85], [10.431, 1.447, 20.094], [6.792, 0.471, 13.756], [1.367, 1.739, 23.848], [7.661, 8.82, 19.948], [6.284, 8.8, 18.299], [2.65, 5.361, 19.01], [3.813, 5.234, 23.792], [9.059, 1.73, 23.792], [8.843, 4.317, 17.965], [8.718, 9.997, 13.158], [4.815, 0.451, 15.206], [5.377, 8.599, 16.246], [2.654, 4.178, 13.066], [8.724, 4.131, 15.777], [5.602, 2.581, 12.402], [4.851, 4.318, 13.213], [5.031, 0.071, 18.144], [10.079, 9.951, 18.013], [6.676, 5.54, 17.832], [1.968, 2.947, 19.292], [8.138, 8.002, 13.738], [9.175, 0.884, 16.64], [10.046, 3.852, 13.913], [0.025, 5.324, 16.014], [4.643, 3.157, 14.985], [0.707, 4.825, 18.131], [9.564, 7.819, 15.963]]}, "structure_after_r2SCAN": {"cell_angstrom": [10.5, 10.5, 29.0], "elements": "Si O O Si Si Si Si O O Si Si O Si O O O O O O Si O O Si O O O O Si O Si O Si O O O O O O Si O O O Si O Si O Si Si O Si O Si Si O O Si O O O O O O O Si O Si O O O O O O O O O Hf Hf Hf O O O Hf O Hf O Hf O Hf Hf Hf O O O Hf O O Hf Hf O O Hf Hf O O O Hf O O Hf O O Hf O O O O O Hf Hf O O Hf O O Hf O O Hf Hf O O O O O O O O O O O Hf O O O O Yb Ba O O Yb O Yb O O Yb O O Yb O O O Yb Ba", "tags": "0001100000110101011101100110010111110111010011111000110111100100101010101212122222122221221121121121212111221112112121221122122221112112112111221111111111111111111", "positions_angstrom": [[0.76, 0.581, 5.844], [4.452, 4.374, 8.009], [8.65, 3.185, 6.733], [4.356, 4.474, 16.118], [10.217, 4.826, 10.356], [4.683, 7.5, 6.543], [5.706, 1.906, 5.936], [0.191, 9.733, 6.55], [2.17, 0.05, 5.191], [8.631, 1.666, 6.144], [6.199, 7.047, 10.539], [4.658, 6.79, 10.138], [9.533, 9.768, 7.693], [9.767, 10.732, 14.629], [4.379, 6.017, 5.93], [5.067, 5.867, 16.595], [1.183, 1.844, 6.769], [1.878, 10.571, 10.445], [9.094, 4.644, 11.486], [6.688, 1.764, 12.463], [5.341, 3.475, 5.671], [5.574, 10.036, 9.251], [8.806, 3.85, 12.854], [3.704, 10.429, 7.446], [3.813, 7.754, 7.899], [4.305, 10.411, 11.592], [0.104, 6.396, 10.264], [9.352, 4.511, 7.336], [2.787, 3.875, 6.033], [2.401, 3.658, 11.668], [4.206, 8.718, 5.553], [1.396, 2.492, 18.426], [10.253, 9.904, 9.105], [3.155, 8.683, 17.362], [0.171, 8.792, 11.433], [4.668, 3.466, 17.375], [7.197, 1.58, 5.393], [6.294, 8.547, 11.205], [3.214, 4.363, 9.047], [6.505, 6.065, 11.773], [8.646, 0.603, 7.386], [3.594, 4.109, 10.603], [1.56, 3.396, 6.98], [2.054, 3.38, 8.525], [3.313, 7.149, 9.312], [9.944, 0.716, 11.424], [0.969, 7.4, 11.217], [3.153, 0.891, 10.914], [2.312, 7.862, 10.357], [7.62, 7.162, 7.692], [9.89, 1.242, 5.15], [4.726, 0.668, 8.476], [5.735, 10.013, 10.865], [2.654, 2.066, 11.921], [8.622, 8.436, 7.689], [0.3, 10.203, 10.59], [7.15, 6.882, 9.236], [3.913, 1.5, 9.602], [7.667, 4.75, 13.639], [9.582, 4.357, 8.932], [0.354, 4.46, 6.701], [1.203, 6.718, 12.652], [4.675, 0.869, 5.216], [4.265, 4.461, 6.385], [6.851, 0.611, 11.269], [3.661, 10.243, 5.821], [2.518, 5.806, 8.921], [8.454, 5.859, 7.108], [0.991, 3.979, 10.968], [5.608, 1.663, 7.553], [8.172, 2.417, 12.455], [6.298, 7.531, 6.805], [0.59, 2.842, 17.068], [7.059, 2.568, 23.455], [5.428, 9.633, 19.731], [5.621, 2.566, 21.929], [4.15, 11.209, 19.382], [10.876, 6.062, 21.925], [6.733, 11.315, 21.642], [9.504, 6.06, 23.393], [4.207, 7.822, 21.45], [10.871, 2.566, 21.926], [7.843, 6.446, 15.57], [5.618, 9.568, 21.935], [4.205, 11.32, 21.447], [8.206, 11.315, 23.027], [9.465, 4.306, 21.442], [4.494, 7.774, 15.953], [8.209, 7.814, 23.027], [8.21, 4.311, 23.025], [10.522, 5.974, 19.814], [7.855, 3.004, 16.32], [4.248, 9.572, 23.407], [1.878, 5.884, 14.374], [2.78, 4.819, 15.933], [9.459, 7.816, 21.443], [4.066, 7.8, 19.311], [9.265, 11.197, 19.301], [1.807, 9.567, 23.454], [6.776, 4.41, 18.582], [2.956, 7.816, 23.032], [8.7, 4.593, 19.517], [6.742, 4.314, 21.634], [8.195, 2.497, 19.38], [2.889, 9.507, 19.758], [4.253, 4.468, 19.261], [1.493, 4.314, 21.634], [7.065, 6.062, 23.455], [1.527, 9.546, 18.29], [5.105, 2.542, 19.786], [5.546, 7.859, 17.934], [2.958, 4.314, 23.028], [2.769, 7.491, 14.929], [2.411, 1.159, 18.332], [1.485, 7.816, 21.641], [7.967, 11.222, 17.565], [1.483, 11.317, 21.641], [9.358, 7.855, 19.325], [2.954, 11.317, 23.031], [9.5, 9.566, 23.398], [5.314, 6.85, 14.144], [6.747, 2.519, 17.917], [4.249, 2.567, 23.403], [4.214, 4.313, 21.446], [7.209, 6.814, 13.701], [6.734, 7.817, 21.644], [1.812, 6.064, 23.454], [10.87, 9.567, 21.927], [5.625, 6.064, 21.93], [0.503, 7.807, 17.98], [8.2, 8.177, 17.61], [10.658, 9.58, 19.858], [9.456, 11.317, 21.44], [7.955, 6.429, 19.621], [5.236, 6.112, 19.878], [7.06, 9.565, 23.457], [10.84, 2.26, 19.678], [6.733, 0.808, 13.761], [1.807, 2.57, 23.456], [8.088, 9.611, 19.597], [6.697, 9.59, 17.973], [3.019, 6.182, 18.768], [4.253, 6.065, 23.399], [9.499, 2.561, 23.4], [9.372, 5.042, 17.714], [8.71, 10.394, 12.921], [4.69, 1.074, 15.125], [5.709, 9.321, 15.915], [2.825, 4.5, 12.991], [9.042, 4.694, 15.61], [5.504, 2.776, 12.252], [5.082, 4.695, 12.877], [5.413, 0.836, 17.787], [10.476, 10.704, 17.605], [7.001, 6.318, 17.619], [2.322, 3.769, 18.842], [8.322, 8.361, 13.42], [9.539, 1.546, 16.159], [9.984, 3.69, 13.94], [0.371, 5.919, 15.634], [4.977, 3.818, 14.795], [1.106, 5.62, 17.838], [9.864, 8.375, 15.592]]}, "run_times": ["melt and quench of 2 cells with the learned potential PET-MAD, 64 runs (163 atoms): 3,443 to 9,035 s each on 4 vCPUs (AMD EPYC, Intel Xeon).", "r²SCAN relaxation in VASP, 128 runs (163 atoms): 1,469 to 5,126 s each on 16 vCPUs (AMD EPYC, Intel Xeon).", "HSE06 single point in VASP, 4 runs (163 atoms): 1,320 to 2,649 s each on 16 vCPUs (AMD EPYC, Intel Xeon)."]}